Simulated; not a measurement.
{"material": "amorphous Zn₆₄Sn₃₁Ga₅ oxide", "nominal_atomic_percent": {"Ga": 2.14, "O": 57.17, "Sn": 13.28, "Zn": 27.41}, "how_its_cells_were_made": "The learned potential PET-MAD-S 1.6 cooled 6 melts of about 98 atoms (starting temperature 3200 to 3600 K) at 69 to 220 K/ps, with its pressure corrected to DFT's, to 45% of their starting temperature, and then to 300 K in a few ps. VASP, in r²SCAN+rVV10 without spin, then relaxed each glass's atoms and volume at 0 K. Springs kept the hot anions from pairing. So fast a quench leaves more disorder than a real glass has, and the composition may really crystallise or unmix.", "cell": "Number 3 of 6. One cell's values scatter about the glass's.", "atoms_in_the_cell": {"Ga": 2, "O": 56, "Sn": 13, "Zn": 27}, "structure": {"method": "A learned potential's quench, last relaxed in r²SCAN+rVV10 by our DFT code.", "cubic_cell_side_angstrom": 10.574, "positions_angstrom": {"Ga": [[4.38, 3.74, 1.1], [0.14, 0.37, 2.59]], "O": [[8.96, 1.03, 2.45], [7.9, 4.0, 3.01], [1.2, 8.69, 4.35], [6.55, 9.94, 2.01], [0.02, 6.27, 3.5], [0.65, 3.38, 9.35], [8.42, 9.16, 4.46], [4.82, 6.56, 6.4], [5.5, 6.54, 3.37], [7.27, 7.37, 7.17], [3.47, 1.35, 4.89], [5.24, 1.41, 7.09], [8.55, 10.04, 10.39], [0.67, 0.86, 0.74], [1.85, 7.31, 7.18], [3.45, 9.32, 5.83], [6.65, 1.29, 4.65], [0.09, 0.57, 4.52], [4.55, 0.31, 10.57], [8.07, 0.04, 7.02], [2.08, 0.25, 2.85], [7.84, 2.65, 8.44], [7.63, 6.11, 4.82], [0.47, 5.85, 0.81], [3.37, 5.13, 2.03], [10.51, 3.33, 2.02], [8.38, 4.44, 0.31], [5.76, 5.03, 0.77], [2.76, 7.76, 0.77], [10.21, 0.49, 8.79], [2.87, 2.6, 1.16], [3.77, 8.42, 3.0], [4.4, 8.6, 8.49], [9.24, 5.41, 8.34], [4.84, 3.12, 9.85], [2.69, 6.39, 4.8], [6.16, 5.19, 8.32], [10.5, 5.21, 5.84], [7.14, 2.15, 0.47], [10.55, 7.89, 9.49], [5.16, 2.62, 2.52], [8.08, 7.32, 1.97], [7.54, 3.68, 5.91], [5.48, 7.84, 0.38], [2.73, 1.8, 8.89], [10.53, 2.58, 6.59], [3.01, 5.65, 9.26], [2.04, 9.72, 9.57], [7.67, 7.52, 9.66], [2.71, 3.92, 6.94], [0.1, 9.1, 1.68], [5.83, 9.01, 4.93], [9.95, 8.16, 6.54], [5.04, 4.11, 5.13], [2.0, 3.65, 3.86], [1.56, 0.07, 6.92]], "Sn": [[8.7, 2.78, 1.55], [4.28, 7.71, 4.79], [6.54, 5.52, 6.35], [0.93, 1.74, 8.05], [9.07, 7.36, 8.18], [1.97, 10.5, 4.9], [0.76, 7.03, 5.38], [6.74, 3.84, 9.72], [2.61, 9.06, 7.72], [0.04, 9.76, 10.27], [4.35, 6.88, 1.73], [7.32, 8.7, 0.66], [6.42, 3.16, 4.08]], "Zn": [[2.66, 0.84, 0.2], [3.2, 5.86, 7.31], [5.79, 1.01, 1.33], [3.96, 9.03, 10.36], [9.19, 5.15, 4.34], [4.0, 2.7, 6.28], [10.08, 7.23, 1.89], [7.25, 7.73, 3.82], [2.87, 3.79, 9.02], [8.3, 0.78, 8.93], [10.09, 4.92, 9.98], [2.96, 2.09, 3.09], [9.24, 3.9, 7.17], [1.03, 2.83, 0.56], [1.21, 3.74, 5.6], [3.55, 4.83, 4.07], [9.64, 10.03, 5.76], [4.7, 1.33, 8.91], [5.04, 0.17, 5.44], [7.33, 5.57, 1.72], [1.15, 4.89, 2.49], [1.97, 8.74, 2.41], [5.85, 7.23, 8.75], [1.67, 6.71, 10.09], [7.65, 0.01, 3.48], [7.28, 9.04, 6.21], [7.18, 1.79, 6.69]]}}, "density": {"method": "The volume that VASP's r²SCAN+rVV10 gave after the learned potential's quench.", "known_error": "It was 4% from the measured density (root mean square) in 45 oxide glasses and dense films.", "g_per_cm3": 6.1}, "thermal_conductivity": {"method": "Calculated by the harmonic theory of Allen and Feldman, in r²SCAN+rVV10 without spin, by our plane-wave PAW DFT code. That relaxed the cell's atoms again at its volume, to 0.003 eV/Å, and found its force constants by perturbation theory, at 500 eV and Γ. They were interpolated to 4×4×4 wavevectors, with the long-ranged forces of the Born charges. A mode's diffusivity sums its couplings to the others by the heat flux, and we gave that sum's delta function a Gaussian's standard deviation of 1 meV, which is four spacings of the lower half of the modes. The modes have Bose–Einstein statistics, and the structure is frozen at every temperature. Anharmonicity, the long free paths of sound waves, any electrons' heat and a film's interfaces are left out.", "known_error": "It usually reads low, and it failed its check on films. For about 55 bulk oxide glasses at room temperature, it gave a median 0.8 of the measured value, and 0.65 to 1.1 for eight in ten. About a quarter of those were measured as diffusivities, which we multiplied by our own heat capacities. For 19 oxide and nitride films the median was 0.8 too, but that range was 0.5 to 1.6, and it predicted the changes between one laboratory's films no better than assuming none. In–Zn and In–Ga–Zn oxides read 0.45 to 0.75, and no oxide of Hf or Zr could be checked. Other temperatures are nearly unchecked, and the cold values can be much lower still, as Si₃N₄'s was at 100 K.", "at_300_k_w_per_m_k": 0.842, "along_x_y_and_z_at_300_k_w_per_m_k": [0.822, 0.814, 0.89], "by_temperature_w_per_m_k": {"100 K": 0.476, "150 K": 0.625, "200 K": 0.726, "250 K": 0.794, "300 K": 0.842, "400 K": 0.899, "500 K": 0.93, "600 K": 0.948}}, "dielectric_response": {"method": "Perturbation theory in r²SCAN+rVV10 by our DFT code, on a shifted 2×2×2 mesh, with the ions' part from the harmonic modes at Γ. One soft mode can dominate that part in a cell.", "known_error": "These weren't themselves checked against measurements. In 356 oxide cells both constants were a median 2% above those of a method in VASP, whose static constant erred by about 25% against measured oxides. That one was 1.6 to 1.8 times too high for five of nine films with much La or Zr, and only 0.4 to 0.6 of the four highest measured constants, those of Nb₂O₅, SrTa₂O₆, LaLuO₃ and a bismuth borate.", "electronic_dielectric_constant": 4.36, "static_dielectric_constant": 14.4, "mean_born_charges_e": {"Ga": 3.08, "O": -2.07, "Sn": 3.92, "Zn": 2.17}}, "notes_on_the_results": {"remarks": ["1 of the 6 melts showed Bragg peaks at first, and ended amorphous only when cooled again, faster."]}, "run_times": ["r²SCAN+rVV10 relaxation, perturbation theory with a field and Allen–Feldman sums in our DFT code (98 atoms): 618 s on 16 vCPUs (AMD EPYC)."]}